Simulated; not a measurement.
{"formula": "K2Pd3S4", "space_group": "Fddd", "property": "phonon spectrum", "method": {"name": "harmonic phonons by finite displacements in r²SCAN", "program": "The DFT code for the forces and phonopy 4.13 for the interpolation, with our own scripts for the force constants and sums", "known_error": "In our tests of r²SCAN on insulators without moments, the highest optical frequency at Γ, without any longitudinal shift, was typically 1.3% from the measured one (91 crystals) and the entropy at 298 K 1.2% (62), with nine in ten within about 6 and 4%, but one soft polar mode was 30% too low."}, "notes": ["The force constants are from frozen waves at 5 distinct wavevectors, on a superlattice that is at least 12 Å across.", "The LO–TO splitting is from Born charges and ε∞ found by perturbation theory with r²SCAN.", "The sums over the modes are given whether or not the crystal survives to each temperature, and leave out anharmonicity and thermal expansion.", "An instability between the calculated wavevectors could be missed, as could a weak one to a uniform strain.", "The Debye temperature is that of a Debye spectrum with the same mean frequency, and can lie far from the usual one, which rests on the sound waves.", "The dispersion's lines are in the reciprocal axes of the conventional cell, and run from Γ up to the wave that doubles the primitive cell. A point with * is interpolated, which is least sure for the lowest branches, and can make a real mode imaginary. At ζ = 0 the longitudinal modes have their shift for that direction.", "Wavevectors q are in the reciprocal axes of the conventional cell. After ≡ comes the shortest equivalent one.", "The remaining notes are on the crystal's structure and ground state.", "The gap in r²SCAN is typically 20 to 30% too narrow, by our tests."], "structure": {"origin_choice": 2, "cell": {"a": 6.12, "b": 10.704, "c": 25.839}, "sites": [["K", "16g", 0.125, 0.125, 0.5467], ["Pd", "8a", 0.125, 0.125, 0.125], ["Pd", "16g", 0.125, 0.125, 0.3742], ["S", "32h", 0.1192, 0.2912, 0.0651]], "relaxed_in": "r²SCAN", "starting_structure": "a calculated one from the Materials Project"}, "values": {"has_imaginary_modes": false, "highest_frequency_cm-1": 359, "optical_frequencies_at_gamma_cm-1": [26, 27, 45, 63, 64, 65, 69, 72, 78, 85, 85, 87, 95, 95, 96, 112, 117, 127, 128, 128, 129, 147, 147, 147, 148, 194, 196, 235, 236, 237, 238, 249, 250, 252, 254, 276, 276, 276, 279, 284, 285, 288, 294, 295, 296, 299, 303, 315, 320, 356, 359], "frequencies_at_zone_boundary_cm-1": {"q = (0, 0, 1)": [17, 17, 19, 19, 32, 32, 63, 63, 68, 68, 75, 75, 85, 85, 95, 95, 100, 100, 118, 118, 127, 127, 129, 129, 147, 147, 147, 147, 195, 195, 236, 236, 237, 237, 249, 249, 253, 253, 276, 276, 278, 278, 285, 285, 295, 295, 297, 297, 302, 302, 318, 318, 358, 358], "q = (1/2, 1/2, 1/2)": [34, 35, 52, 57, 62, 64, 66, 66, 71, 71, 78, 81, 84, 90, 93, 99, 103, 106, 108, 109, 111, 112, 112, 113, 114, 114, 119, 121, 172, 173, 240, 241, 247, 249, 251, 253, 254, 254, 287, 287, 290, 291, 291, 292, 295, 295, 296, 301, 301, 302, 332, 332, 342, 345], "q = (0, 1, 0)": [37, 37, 56, 56, 64, 64, 69, 69, 70, 70, 77, 77, 79, 79, 98, 98, 104, 104, 110, 110, 111, 111, 112, 112, 114, 114, 122, 122, 171, 171, 242, 242, 247, 247, 249, 249, 255, 255, 288, 288, 288, 288, 295, 295, 295, 295, 299, 299, 302, 302, 331, 331, 344, 344], "q = (1, 0, 0) ≡ (0, 1, 1)": [37, 37, 55, 55, 66, 66, 68, 68, 70, 70, 75, 75, 78, 78, 103, 103, 104, 104, 109, 109, 111, 111, 112, 112, 114, 114, 121, 121, 171, 171, 242, 242, 248, 248, 249, 249, 255, 255, 288, 288, 288, 288, 295, 295, 296, 296, 297, 297, 302, 302, 331, 331, 344, 344]}, "dispersion_cm-1": {"(ζ, 0, 0)": {"ζ = 0": [0, 0, 0, 26, 27, 45, 63, 64, 65, 69, 72, 85, 85, 87, 95, 95, 96, 100, 112, 117, 127, 128, 128, 129, 147, 147, 147, 148, 194, 196, 235, 236, 237, 238, 249, 250, 252, 254, 276, 276, 276, 279, 285, 285, 287, 294, 296, 299, 303, 303, 315, 320, 356, 359], "ζ = 1/2*": [37, 43, 45, 52, 62, 64, 66, 68, 77, 77, 78, 80, 83, 83, 86, 89, 96, 98, 106, 108, 110, 110, 113, 114, 117, 120, 139, 140, 164, 165, 242, 244, 244, 245, 252, 252, 255, 255, 289, 289, 290, 291, 292, 293, 294, 294, 296, 299, 300, 302, 331, 333, 341, 347], "ζ = 1": [37, 37, 55, 55, 66, 66, 68, 68, 70, 70, 75, 75, 78, 78, 103, 103, 104, 104, 109, 109, 111, 111, 112, 112, 114, 114, 121, 121, 171, 171, 242, 242, 248, 248, 249, 249, 255, 255, 288, 288, 288, 288, 295, 295, 296, 296, 297, 297, 302, 302, 331, 331, 344, 344]}, "(0, ζ, 0)": {"ζ = 0": [0, 0, 0, 26, 27, 45, 63, 64, 65, 70, 78, 85, 85, 87, 93, 95, 95, 96, 112, 117, 127, 128, 128, 129, 147, 147, 147, 148, 194, 196, 235, 236, 237, 238, 249, 250, 252, 254, 276, 276, 276, 279, 284, 285, 287, 295, 296, 299, 303, 303, 315, 320, 356, 359], "ζ = 1/2*": [21, 23, 34, 35, 55, 57, 64, 66, 66, 70, 75, 79, 89, 89, 91, 91, 98, 98, 109, 109, 112, 115, 123, 124, 135, 135, 141, 141, 180, 182, 239, 240, 240, 242, 250, 250, 253, 255, 281, 282, 287, 287, 287, 288, 290, 295, 298, 299, 301, 303, 320, 325, 350, 355], "ζ = 1": [37, 37, 56, 56, 64, 64, 69, 69, 70, 70, 77, 77, 79, 79, 98, 98, 104, 104, 110, 110, 111, 111, 112, 112, 114, 114, 122, 122, 171, 171, 242, 242, 247, 247, 249, 249, 255, 255, 288, 288, 288, 288, 295, 295, 295, 295, 299, 299, 302, 302, 331, 331, 344, 344]}, "(0, 0, ζ)": {"ζ = 0": [0, 0, 0, 26, 27, 45, 63, 64, 65, 69, 72, 78, 85, 85, 95, 95, 96, 110, 112, 117, 127, 128, 128, 129, 147, 147, 147, 148, 194, 196, 235, 236, 237, 238, 249, 250, 252, 254, 276, 276, 277, 279, 284, 285, 294, 295, 296, 299, 301, 303, 315, 320, 356, 359], "ζ = 1/2*": [9, 10, 17, 24, 25, 42, 62, 64, 65, 70, 72, 77, 85, 85, 95, 95, 97, 106, 116, 117, 127, 127, 128, 129, 147, 147, 147, 148, 194, 196, 235, 236, 237, 237, 249, 249, 252, 254, 276, 276, 278, 279, 284, 285, 294, 295, 295, 299, 301, 302, 316, 320, 357, 358], "ζ = 1": [17, 17, 19, 19, 32, 32, 63, 63, 68, 68, 75, 75, 85, 85, 95, 95, 100, 100, 118, 118, 127, 127, 129, 129, 147, 147, 147, 147, 195, 195, 236, 236, 237, 237, 249, 249, 253, 253, 276, 276, 278, 278, 285, 285, 295, 295, 297, 297, 302, 302, 318, 318, 358, 358]}}, "density_of_states": {"bin_width_cm-1": 20, "percent_of_modes": [1, 4, 3, 13, 12, 11, 6, 2, 2, 1, 0, 2, 13, 1, 18, 4, 3, 4]}, "mean_frequency_cm-1": 179, "mean_frequency_by_element_cm-1": {"K": 83, "Pd": 148, "S": 249}, "debye_temperature_of_the_mean_frequency_K": 342, "widest_gap_cm-1": 39, "branch_groups": [{"branches": 30, "range_cm-1": [0, 196], "kinetic_energy_percent": {"Pd": 44, "K": 40, "S": 16}}, {"branches": 8, "range_cm-1": [235, 257], "kinetic_energy_percent": {"S": 80, "Pd": 20}}, {"branches": 12, "range_cm-1": [275, 303], "kinetic_energy_percent": {"S": 78, "Pd": 22}}, {"branches": 4, "range_cm-1": [315, 359], "kinetic_energy_percent": {"S": 87, "Pd": 13}}], "zero_point_energy_meV_per_atom": 33.2, "vibrational_free_energy_meV_per_atom": {"50 K": 32, "100 K": 27, "200 K": 7, "298 K": -25, "600 K": -163, "1000 K": -405}, "vibrational_entropy_J_per_K_mol_atoms": {"50 K": 5.3, "100 K": 13.3, "200 K": 26.0, "298 K": 34.9, "600 K": 51.6, "1000 K": 64.2}, "isochoric_heat_capacity_J_per_K_mol_atoms": {"50 K": 8.2, "100 K": 15.0, "200 K": 21.2, "298 K": 23.1, "600 K": 24.5, "1000 K": 24.8}, "isochoric_specific_heat_at_298_K_J_per_g_K": 0.395, "mean_on_site_force_constant_N_per_m": {"K": 17, "Pd": 188, "S": 130}, "rms_displacement_along_one_axis_at_298_K_Å": {"K": 0.196, "Pd": 0.132, "S": 0.143}, "rms_displacement_along_one_axis_at_0_K_Å": {"K": 0.075, "Pd": 0.042, "S": 0.055}, "rms_displacement_by_axis_at_298_K_Å": {"K": {"a": 0.21, "b": 0.208, "c": 0.167}, "Pd": {"a": 0.122, "b": 0.131, "c": 0.141}, "S": {"a": 0.141, "b": 0.149, "c": 0.139}}}, "ground_state": {"method": "r²SCAN", "program": "dft", "energy_above_hull_meV_per_atom": 0, "magnetic_order": "none"}, "notes_on_the_results": {"notes": ["The optical frequencies at Γ are without the shift of the longitudinal modes, which takes none above the highest.", "The zone's boundary is listed only where a wave doubles the cell. The softest mode there has 64% of its kinetic energy on Pd, 25% on S and 10% on K."]}, "run_times": {"this_property": ["r²SCAN single point (18 atoms, 72 k-points): 28 s on 4 vCPUs (AMD EPYC).", "r²SCAN single point, 65 runs: from 15 s (18 atoms, 72 k-points) to 61 s (36 atoms, 36 k-points) on 16 vCPUs (AMD EPYC), summing to 39 min.", "r²SCAN DFPT permittivity and Born charges with their ground state (18 atoms, 75 k-points, further k-points of its own for the field's response): 30 s on 16 vCPUs (AMD EPYC).", "phonopy, phonon spectrum and thermal properties from given force constants (18 atoms): 15 s on 4 vCPUs (Intel Xeon).", "phonopy, phonon density of states from given force constants (18 atoms): 6 s on 4 vCPUs (Intel Xeon).", "phonopy, phonon dispersion from given force constants (18 atoms): 2 s on 4 vCPUs (Intel Xeon).", "Together these used 11 vCPU-hours."]}}